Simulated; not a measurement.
{"formula": "Ti2ON", "space_group": "P4/mmm", "property": "lattice thermal conductivity", "of": {"temperature_K": 300}, "method": {"name": "harmonic phonons by finite displacements in r²SCAN", "program": "Our DFT code for the forces and phonopy 4.13 for the interpolation, with our own scripts for the force constants and sums", "known_error": "In our tests of r²SCAN, 11 of 136 crystals with a measured structure had an imaginary mode, and in 7 crystals whose lowest mode was at 20i to 73i cm⁻¹, VASP's lay within 9 cm⁻¹ of it."}, "notes": ["Its magnetic state has less symmetry than its space group, as has any distortion that comes with it, which can split modes, and where it makes two kinds of one named point, the softer is listed.", "The electrons are smeared by 0.15 eV, which weakens any anomaly that comes from the Fermi surface.", "The k-points can move a metal's low modes far: in our tests a denser mesh raised one by half in one metal, and made a large imaginary one real in another.", "The spectrum is that of this magnetic state, and weak moments that the real metal lacks could hide an instability."], "caution": "Some of these results are doubtful; see the notes after them.", "structure": {"cell": {"a": 3, "c": 4.247}, "sites": [["Ti", "1a", 0, 0, 0], ["Ti", "1d", 0.5, 0.5, 0.5], ["O", "1b", 0, 0, 0.5], ["N", "1c", 0.5, 0.5, 0]], "relaxed_in": "r²SCAN", "starting_structure": "an ordered model of a disordered alloy, made by putting other elements into a structure from the Materials Project or the Crystallography Open Database and relaxing it with the learned potential PET-OMat"}, "values": {"conductivity_W_per_m_K": null}, "ground_state": {"method": "r²SCAN", "program": "our DFT code", "energy_above_hull_meV_per_atom": 130, "magnetic_order": "antiferromagnetic", "kind_of_order_is_decided_in_this_method": false}, "notes_on_the_results": {"notes": ["No conductivity was calculated, since the Boltzmann equation needs every phonon to be real.", "The imaginary modes weren't calculated again with more k-points, although too few can make one where the bands are steep.", "There are imaginary modes at 2 of the 9 wavevectors that were calculated. The lowest calculated mode is 173i cm⁻¹ at M. It has 76% of its kinetic energy on Ti and 23% on O, and moves the atoms mostly perpendicular to c. So in r²SCAN the crystal would distort at 0 K, but that functional can invent such a mode in a magnetic metal. In our test it gave a stable ferromagnet (hcp Co) a mode of about 250i cm⁻¹ in two codes, where PBEsol has a real one at 266 cm⁻¹.", "The remaining notes are on the crystal's structure and ground state.", "The magnetic order is undecided, since the lowest states are too close to rank with confidence. Only some starts reach its moments, and DFT often gives such a metal moments that the real one lacks, so this one's may not be real."]}, "run_times": {"this_property": ["Our DFT code, r²SCAN single point, 33 runs (spin-polarised): from 50 s (8 atoms, 1,960 k-points) to 8.6 min (32 atoms, 490 k-points) on 16 vCPUs, summing to 94 min.", "phonopy, phonon spectrum and thermal properties from given force constants (4 atoms): 2 s on 4 vCPUs (AMD EPYC).", "phonopy, phonon density of states from given force constants (4 atoms): 2 s on 4 vCPUs (AMD EPYC).", "Together these used 25 vCPU-hours."]}}